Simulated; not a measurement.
{"formula": "Y2ZrTe4", "space_group": "C2/m", "property": "relaxed structure and formation energy", "method": {"name": "r²SCAN+rVV10", "program": "dft"}, "notes": ["A learned potential took the relaxation's first steps, and DFT finished it. No distortion of lower symmetry was looked for, except any that an order of spins or orbitals brings, so the crystal may be unstable against one.", "The values with spin–orbit coupling rest on a further run, with no atom moved. All the others leave it out.", "The hull is built from a list of measured and predicted phases of these elements, in the same method. Most of those were relaxed by a learned potential and then loosely by DFT, which in a few left the potential's cell as it was.", "In our tests the cohesive energies of 22 transition metals missed by 0.4 eV per atom on average, and a compound carries its elements' errors in proportion.", "The states at the Fermi level are averaged over about 0.1 eV.", "A label such as Te1 counts that element's sites, in the structure's order.", "The formation energy is relative to hcp Y (ferromagnetic in r²SCAN+rVV10, unlike the real metal; the moments lower that metal by about 40 meV per Y atom), ω-Zr (lower in r²SCAN+rVV10 than its usual form) and trigonal Te.", "Our list of phases has no other structure of this formula, so none was compared."], "structure": {"cell": {"a": 15.492, "b": 4.261, "c": 7.518, "beta": 118.75}, "sites": [["Y", "4i", 0.2516, 0, 0.2361], ["Zr", "2a", 0, 0, 0], ["Te", "4i", 0.1126, 0, 0.7804], ["Te", "4i", 0.3798, 0, 0.7108]], "relaxed_in": "r²SCAN+rVV10", "before_relaxation": {"source": "a calculated one from the Alexandria database", "space_group": "C2/m", "cell": {"a": 15.597, "b": 4.27, "c": 7.55, "beta": 118.42}, "sites": [["Y", "4i", 0.2504, 0, 0.2348], ["Zr", "2a", 0, 0, 0], ["Te", "4i", 0.1129, 0, 0.7811], ["Te", "4i", 0.3806, 0, 0.7101]]}}, "values": {"formation_energy_eV_per_atom": -1.43, "energy_above_hull_meV_per_atom": 80, "cohesive_energy_eV_per_atom": 4.96, "band_gap_eV": 0.0, "states_at_fermi_level_per_eV_per_atom": 0.18, "unenhanced_sommerfeld_coefficient_mJ_per_K2_per_mol_of_atoms": 0.43, "density_g_per_cm3": 5.95, "volume_Å3_per_atom": 31.08, "magnetic_order": "none", "formation_energy_with_spin_orbit_eV_per_atom": -1.422, "band_gap_with_spin_orbit_eV": 0.0, "states_at_fermi_level_with_spin_orbit_per_eV_per_atom": 0.18, "dimensions_of_bonding": 3, "is_polar": false, "nearest_neighbours_Å": {"Zr–Te": 2.92, "Y–Te": 3.04}, "neighbours": {"Y": "6 Te at 3.04 to 3.14 Å and 1 Zr at 3.42 Å [YTe₆ octahedron, angles 87 to 95°]", "Zr": "6 Te (2 at 2.92 and 4 at 2.97 Å) and 2 Y at 3.42 Å [ZrTe₆ octahedron, angles 85 to 95°]", "Te1": "1 Zr at 2.92 Å and 3 Y (2 at 3.04 and 1 at 3.05 Å)", "Te2": "2 Zr at 2.97 Å and 3 Y (2 at 3.10 and 1 at 3.14 Å)"}, "lowest_mixture_of_other_formulas": [{"formula": "Y2Te3", "space_group": "Fddd", "share_of_atoms": 0.714, "formation_energy_eV_per_atom": -1.685, "structure_is_from": "the Materials Project"}, {"formula": "ZrTe", "space_group": "P-6m2", "share_of_atoms": 0.286, "formation_energy_eV_per_atom": -1.074, "structure_is_from": "the Materials Project"}], "energy_above_that_mixture_meV_per_atom": 80}, "notes_on_the_results": {"notes": ["Through its 6 Te, Y shares a face with 1 Zr, edges with 6 Y, and corners with 6 Zr. Through its 6 Te, Zr shares faces with 2 Y, edges with 2 Zr, and corners with 12 Y.", "No lower state came from starting with parallel or opposed spins.", "It has no gap, as the valence and conduction bands overlap, by at least 0.38 eV.", "With spin–orbit coupling it has no gap, as the valence and conduction bands overlap by at least 0.38 eV. Without it there is none, as they overlap by at least 0.38 eV. The two overlaps come from different k-points, so a change in them needn't all be the coupling's."], "on_the_method": {"known_error": "On compounds with a large volume per atom in our tests, it missed measured formation enthalpies by 0.06 eV per atom and volumes by 1.7% on average. Its competing phases and elements may have used any of our builds. Put on one zero, their energies agreed within 0.13 meV per atom in nine of ten, but about one magnetic run in fifty ended in another state."}}, "run_times": {"relaxation_and_ground_state": ["The learned potential PET-MAD, first guess at the structure, which DFT may not use (7 atoms): 13 s on 4 vCPUs (AMD EPYC).", "r²SCAN+rVV10 single point, 4 runs (7 atoms): from 10 s (192 k-points, light settings) to 16 s (48 k-points, spin-polarised) on 4 vCPUs (Intel Xeon), summing to 48 s.", "r²SCAN+rVV10 single point, 8 runs: from 8 s (7 atoms, 144 k-points, spin-polarised, light settings) to 32 s (14 atoms, 96 k-points, spin-polarised, light settings) on 16 vCPUs, summing to 2.0 min.", "r²SCAN+rVV10 relaxation (7 atoms, 200 k-points, 6 steps): 8 s on 16 vCPUs (AMD EPYC).", "r²SCAN+rVV10 single point with band energies, 2 runs (7 atoms, 243 k-points): 12 s (bands at 282 k-points) and 12 s (bands at 16 k-points) on 16 vCPUs (Intel Xeon).", "r²SCAN+rVV10 single point with density of states (7 atoms, 108 k-points, 864-point k-mesh for the density of states): 16 s on 16 vCPUs (Intel Xeon).", "r²SCAN+rVV10+SOC single point with density of states (7 atoms, 108 k-points, 864-point k-mesh for the density of states): 52 s on 16 vCPUs (Intel Xeon).", "r²SCAN+rVV10+SOC single point with band energies (7 atoms, 108 k-points, bands at 13 k-points): 12 s on 16 vCPUs (Intel Xeon).", "Together these used 65 vCPU-minutes."]}}